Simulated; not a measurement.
{"formula": "RbCuZrSe3", "space_group": "Cmcm", "property": "relaxed structure and ground state", "method": {"name": "BLYP", "program": "dft", "in_general": "The crystal is relaxed with density functional theory in a plane-wave PAW code, using BLYP, a GGA functional, with spin. DFT starts from a learned potential's guess (PET-MAD or PET-OMat) where that lies near the starting structure, and from the starting structure too where the guess goes far. A few collinear magnetic orders are tried wherever a moment survives, and the relaxation keeps the starting symmetry unless such an order lowers it. All this is at 0 K, for perfectly ordered crystals, without zero-point energy, spin–orbit coupling, a Hubbard U or long-range dispersion forces."}, "values": {"volume_Å3_per_atom": 27.98, "density_g_per_cm3": 4.72, "formation_energy_eV_per_atom": -1.165, "band_gap_eV": 0.38, "least_direct_gap_eV": 0.38, "magnetic_order": "none"}, "structure": {"cell": {"a": 4.022, "b": 15.911, "c": 10.493}, "sites": [["Rb", "4c", 0, 0.2537, 0.25], ["Cu", "4c", 0, 0.5318, 0.25], ["Zr", "4a", 0, 0, 0], ["Se", "4c", 0, 0.938, 0.25], ["Se", "8f", 0, 0.3853, 0.5526]], "relaxed_in": "BLYP", "starting_structure": "a calculated one from the Alexandria database", "before_relaxation": {"space_group": "Cmcm", "cell": {"a": 3.933, "b": 15.591, "c": 10.269}, "sites": [["Rb", "4c", 0, 0.2526, 0.25], ["Cu", "4c", 0, 0.5312, 0.25], ["Zr", "4a", 0, 0, 0], ["Se", "4c", 0, 0.9361, 0.25], ["Se", "8f", 0, 0.3829, 0.5531]]}}, "notes_on_the_results": {"notes": ["Relaxed RbCuZrSe₃: space group Cmcm, 12 atoms in the primitive cell, 27.98 Å³ per atom, 4.72 g/cm³", "Neighbours: Rb has 8 Se (2 at 3.56, 4 at 3.64 and 2 at 3.80 Å). Cu has 4 Se (2 at 2.46 and 2 at 2.50 Å) and 4 Zr at 3.34 Å [CuSe₄ tetrahedron, angles 107 to 115°]. Zr has 6 Se (4 at 2.77 and 2 at 2.80 Å) and 4 Cu at 3.34 Å [ZrSe₆ octahedron, angles 87 to 93°]. Se1 has 2 Cu at 2.50 Å (107° apart), 2 Zr at 2.80 Å and 2 Rb at 3.56 Å. Se2 has 1 Cu at 2.46 Å, 2 Zr at 2.77 Å and 3 Rb (2 at 3.64 and 1 at 3.80 Å).", "Formation energy: −1.165 eV per atom, from bcc Rb (space group Im-3m), fcc Cu (space group Fm-3m), hcp Zr (space group P6_3/mmc) and trigonal Se (space group P3_121).", "Magnetism: no moments survive from a start with parallel spins.", "Band gap (BLYP): 0.38 eV, direct, at Γ."]}, "run_times": {"this_calculation": ["The learned potential PET-MAD, first guess at the structure, which DFT may not use (12 atoms): 10 s on 4 vCPUs (Intel Xeon).", "BLYP single point, 5 runs (12 atoms): from 6 s (48 k-points, light settings) to 25 s (160 k-points) on 4 vCPUs, summing to 64 s.", "BLYP relaxation (12 atoms, 81 k-points, 6 steps): 29 s on 4 vCPUs (Intel Xeon).", "BLYP single point with band energies (12 atoms, 80 k-points, bands at 99 k-points): 14 s on 16 vCPUs (AMD EPYC).", "BLYP single point with band energies (12 atoms, 80 k-points, bands at 8 k-points): 16 s on 4 vCPUs (Intel Xeon).", "Together these used 12 vCPU-minutes."]}}